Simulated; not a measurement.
{"formula": "Ag2In", "space_group": "Cmcm", "property": "Bader charges", "method": {"name": "r²SCAN, with Bader's analysis of the density", "program": "our DFT code", "known_error": "In our tests on over 100 crystals, our DFT code's and VASP's mean charges of an element differed by 0.01 e in the median, and by about 0.3 e at most, in perchlorates, where our DFT code's match a calculation with all the electrons."}, "notes": ["A Bader charge is not an oxidation state: in a salt it's usually smaller, and in an alloy it also counts how the atoms share the space.", "Our own script averages the atoms' charges, and gives any maximum of the density on a bond between two like atoms of a non-metal or metalloid to those atoms.", "Electrons between the atoms, as in an electride, count as an atom's unless the density has a maximum there."], "caution": "The crystal's structure or ground state is in some doubt; see the notes after the results.", "values": {"mean_charges_e": {"Ag": -0.17, "In": 0.33}, "mean_basin_volumes_Å3": {"Ag": 18.7, "In": 19.4}}, "structure": {"cell": {"a": 8.97, "b": 5.239, "c": 4.833}, "sites": [["Ag", "8g", 0.1704, 0.1721, 0.25], ["In", "4c", 0, 0.6861, 0.25]], "relaxed_in": "r²SCAN", "starting_structure": "a calculated one from the Alexandria database"}, "ground_state": {"method": "r²SCAN", "program": "our DFT code", "energy_above_hull_meV_per_atom": 5, "magnetic_order": "none"}, "notes_on_the_results": {"notes": ["The remaining notes are on the crystal's structure and ground state.", "Learned potentials relaxed some other structures of this formula and put them higher, and DFT didn't calculate them, so one may still be lower."]}, "run_times": {"this_property": ["Our DFT code, r²SCAN single point with Bader charges (6 atoms, 800 k-points): 27 s on 16 vCPUs (AMD EPYC)."]}}